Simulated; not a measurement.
{"formula": "CaPd6Ga12", "space_group": "R-3m", "property": "Bader charges", "method": {"name": "r²SCAN, with Bader's analysis of the density", "program": "our DFT code", "known_error": "In our tests on over 100 crystals, our DFT code's and VASP's mean charges of an element differed by 0.01 e in the median, and by about 0.3 e at most, in perchlorates, where our DFT code's match a calculation with all the electrons."}, "notes": ["Sites are numbered by element in the order of the structure's list, and are given only where an element's atoms differ by 0.05 e or more.", "A Bader charge is not an oxidation state: in a salt it's usually smaller, and in an alloy it also counts how the atoms share the space.", "Our own script averages the atoms' charges, and gives any maximum of the density on a bond between two like atoms of a non-metal or metalloid to those atoms.", "Electrons between the atoms, as in an electride, count as an atom's unless the density has a maximum there."], "values": {"mean_charges_e": {"Ca": 1.43, "Pd": -0.75, "Ga": 0.26}, "charges_of_unlike_sites_e": {"Ga1": 0.33, "Ga2": 0.18}, "mean_basin_volumes_Å3": {"Ca": 15.8, "Pd": 19.3, "Ga": 16.0}}, "structure": {"cell": {"a": 11.259, "c": 8.846}, "sites": [["Ca", "3a", 0, 0, 0], ["Pd", "18h", 0.1419, 0.8581, 0.5693], ["Ga", "18g", 0.3893, 0, 0.5], ["Ga", "18h", 0.0838, 0.9162, 0.3109]], "relaxed_in": "r²SCAN", "starting_structure": "a calculated one from the Alexandria database"}, "ground_state": {"method": "r²SCAN", "program": "our DFT code", "energy_above_hull_meV_per_atom": 51, "magnetic_order": "none"}, "run_times": {"this_property": ["Our DFT code, r²SCAN single point with Bader charges (19 atoms, 7×7×7 k-mesh): 25 s on 16 vCPUs (Intel Xeon)."]}}